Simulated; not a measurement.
{"formula": "Rb4BeBr6", "space_group": "Cm", "property": "effective masses", "method": {"name": "r²SCAN+rVV10 without spin–orbit coupling or phonons, as the bare bands' conductivity masses, averaged over each edge's carriers at 300 K", "program": "The DFT code and BoltzTraP2 26.3.1", "known_error": "We have no test on bands as narrow as its holes', whose masses depend strongly on the functional, and whose real carriers often hop as small polarons, while in our tests the electrons' masses of 12 semiconductors were 8% off HSE06's."}, "notes": ["A carrier's mass is the harmonic mean over directions.", "The distance to the next band is the least at one k-point, among the states within 0.1 eV of the edge.", "Coordinates of k are in the reciprocal axes of the conventional cell.", "The remaining notes are on the crystal's structure and ground state.", "The gap of a halide in r²SCAN+rVV10 is typically 25 to 35% too narrow, by our tests."], "caution": "The crystal's structure or ground state is in some doubt; see the notes after the results.", "values": {"electron_mass_mₑ": 0.39, "electron_masses_by_direction_mₑ": {"at 11° from a": 0.37, "along b": 0.4, "at 11° from the normal to the ab plane": 0.41}, "electron_density_of_states_mass_mₑ": 0.39, "effective_density_of_conduction_states_at_300_K_per_cm3": 6e+18, "conduction_bottom_at": "Γ", "distance_to_the_next_conduction_band_eV": 1.75, "hole_mass_mₑ": 9.1, "hole_masses_by_direction_mₑ": {"along b": 6.8, "along [10−1]": 7.0, "at 21° from [101]": 25}, "hole_density_of_states_mass_mₑ": 13, "effective_density_of_valence_states_at_300_K_per_cm3": 1.2e+21, "valence_top_at": "near k = (0, 0.24, 0)", "distance_to_the_next_valence_band_eV": 0.0}, "structure": {"cell": {"a": 13.563, "b": 6.953, "c": 9.646, "beta": 120.5}, "sites": [["Rb", "2a", 0, 0, 0], ["Rb", "2a", 0.2182, 0, 0.7801], ["Rb", "2a", 0.4126, 0, 0.5041], ["Rb", "2a", 0.6672, 0, 0.3501], ["Be", "2a", 0.6929, 0, 0.9827], ["Br", "2a", 0.1406, 0, 0.3968], ["Br", "2a", 0.511, 0, 0.9265], ["Br", "2a", 0.6996, 0, 0.7573], ["Br", "2a", 0.9384, 0, 0.6186], ["Br", "4b", 0.2787, 0.2493, 0.1235]], "relaxed_in": "r²SCAN+rVV10", "starting_structure": "a calculated one from the Alexandria database"}, "ground_state": {"method": "r²SCAN+rVV10", "program": "dft", "energy_above_hull_meV_per_atom": 59, "magnetic_order": "none"}, "notes_on_the_results": {"notes": ["The valence band comes within 0.02 eV of its top at Γ too.", "The remaining notes are on the crystal's structure and ground state.", "The crystal's relaxation moved far from the starting structure."]}, "run_times": {"this_property": ["r²SCAN+rVV10 single point with band energies, 6 runs (11 atoms, 30 k-points): from 11 s (bands at 44 k-points) to 45 s (bands at 320 k-points) on 16 vCPUs (Intel Xeon), summing to 2.4 min.", "r²SCAN+rVV10 single point with band energies (11 atoms, 30 k-points, bands at 1 k-point): 14 s on 4 vCPUs (Intel Xeon).", "BoltzTraP2, band interpolation and Boltzmann transport (11 atoms, 7 bands, 527 irreducible k-points): 20 s on 4 vCPUs (AMD EPYC).", "Together these used 40 vCPU-minutes."]}}